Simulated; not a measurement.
{"formula": "MgZnSe2", "space_group": "P-4m2", "property": "a dopant's or impurity's charge states, levels and formation energy", "of": {"defect": "Sn on Se's site"}, "series": ["Guests on Se's site in MgZnSe2 (P-4m2)", "Sn on Se's site in different crystals"], "results": {"r²SCAN+rVV10": {"method": {"name": "r²SCAN+rVV10 supercell at one k-point, searched from several starting structures in PBEsol, with more supplied afterwards, corrected for its size, and set against HSE06's band edges, with the energies of the states that are stable or nearly so from a larger supercell of 96 atoms", "program": "VASP 6.6.1 for the supercells and the alignment of the band edges, and our DFT code for the host's permittivities, gap in HSE06 and competing phases, with our own scripts for the search, the relaxations and the size correction", "known_error": "As it's run here, against 16 measured levels of s and p elements on a site (12 in Si or Ge), this method was 0.09 eV off on average, or 7% of the gap (34% at worst), where guessing mid-gap is 31% off. That passed our mark. It gave no value for 2 more. The tests of the method as it's run here weren't blind: the calculation, and our rules for which values count, were refined after results on those cases had been seen, though nothing was fitted to them. Formation energies were checked only for 8 interstitial 3d metals in Si, and were 0.43 eV (16%) from measured ones on average, and mostly too low.", "formation_energies": "They are VASP's, all lowered by 0.01 eV, which is our DFT code's difference from it on single points at a charge of 0, each with its own elements. That is because VASP's PAW files here are lighter."}, "values": {"host_band_gap_in_HSE06_eV": 2.94, "stable_charges": [4, 1, 0, -1], "further_charges_may_be_stable": true, "transition_levels": [{"charges": "+4/+1", "above_valence_band_eV": 0.86, "below_conduction_band_eV": 2.09}, {"charges": "+1/0", "above_valence_band_eV": 1.32, "below_conduction_band_eV": 1.62}, {"charges": "0/-1", "above_valence_band_eV": 2.03, "below_conduction_band_eV": 0.92}], "formation_energy_with_fermi_level_at_valence_band_top_eV": {"+4": -1.0, "+3": -0.12, "+2": 0.78, "+1": 1.57, "0": 2.89, "-1": 4.92, "-2": 8.21}, "formation_energy_with_fermi_level_in_mid_gap_eV": 2.89, "growth_for_these_energies": {"favours_the_defect": "most", "chemical_potentials_from_elements_at_0_K_eV": {"Sn": 0.0, "Se": -1.66}, "in_equilibrium_with": ["the phases into which the crystal would decompose, in its place", "elemental Sn", "elemental Zn", "solid ZnSe from the Materials Project"]}, "unpaired_electrons": {"+4": 0, "+1": 1, "0": null, "-1": 1}, "capture_of_a_carrier": {"charge_before": 1, "captures": "electron", "zero_phonon_line_eV": 1.62, "relaxation_energy_eV": 0.52, "mean_phonon_energy_meV": 22, "huang_rhys_factor": 24.0, "classical_barrier_to_nonradiative_capture_eV": 0.57, "emission_peak_if_radiative_eV": 1.1, "emission_width_at_300_K_eV": 0.4}}, "bader_charges": {"method": "Bader's partition of r²SCAN+rVV10's density in our DFT code, on VASP's structures and spins, in units of e. They are usually much smaller than formal charges.", "by_the_cell's_charge": {"+4": {"guest": 0.89, "atom_that_it_replaces": -1.25, "nearest_neighbours": [{"element": "Mg", "count": 1, "mean_charge": 1.68, "in_the_perfect_crystal": 1.65}, {"element": "Se", "count": 3, "mean_charge": -1.09, "in_the_perfect_crystal": -1.25}]}, "+1": {"guest": -0.28, "atom_that_it_replaces": -1.25, "nearest_neighbours": [{"element": "Mg", "count": 2, "mean_charge": 1.61, "in_the_perfect_crystal": 1.65}, {"element": "Zn", "count": 2, "mean_charge": 0.65, "in_the_perfect_crystal": 0.85}]}, "0": {"guest": -0.65, "atom_that_it_replaces": -1.25, "nearest_neighbours": [{"element": "Mg", "count": 2, "mean_charge": 1.59, "in_the_perfect_crystal": 1.65}, {"element": "Zn", "count": 2, "mean_charge": 0.61, "in_the_perfect_crystal": 0.85}]}, "−1": {"guest": -1.03, "atom_that_it_replaces": -1.25, "nearest_neighbours": [{"element": "Mg", "count": 2, "mean_charge": 1.59, "in_the_perfect_crystal": 1.65}, {"element": "Zn", "count": 2, "mean_charge": 0.55, "in_the_perfect_crystal": 0.85}]}}}, "second_code": {"method": "Our DFT code repeated the stable states in r²SCAN+rVV10 as single points on VASP's structures and spins, with its own PAW files and its own energies of the elements. It then searched each for a lower electronic state, with the spin free and the atoms held. The structures, the band edges, any change in a larger supercell and any hydrogen-like estimate are taken from the first calculation, so those aren't checked.", "levels_above_valence_band": {"(+4/+1)": {"VASP_eV": 0.86, "dft_eV": 0.87, "difference_as_percent_of_the_gap": 0.6}, "(+1/0)": {"VASP_eV": 1.32, "dft_eV": 1.33, "difference_as_percent_of_the_gap": 0.4}, "(0/−1)": {"VASP_eV": 2.03, "dft_eV": 2.04, "difference_as_percent_of_the_gap": 0.6}}, "formation_energy_from_the_elements_in_mid_gap": {"VASP_eV": 4.56, "dft_eV": 4.55, "difference_as_percent": -0.3}, "search_by_charge": {"+4": "It found no state more than 0.05 eV lower.", "+1": "It found no state more than 0.05 eV lower.", "0": "It found no state more than 0.05 eV lower.", "−1": "It found no state more than 0.05 eV lower."}}, "g0w0": {"method": "Our DFT code ran G₀W₀ from r²SCAN, without spin–orbit coupling, on the host's own cell, with a k-mesh of 4×4×3, and on the defect's closed shells, with the supercell's 48 sites and one k-point. A closed shell's quasiparticle gives the level with the atoms held, and our own code corrects that for the cell's size, taking its charge as a point. VASP's energy of the relaxation that follows is added where an electron leaves, and subtracted where one arrives. A level that takes several electrons at once is the mean of its steps. These levels weren't converged in the cell's size or checked against measurements, and a d or f level can depend strongly on the functional from which G₀W₀ starts.", "host's_gap_eV": 3.52, "levels": {"(+4/+1)": {"r²SCAN+rVV10's_level_as_percent_of_HSE06's_gap": 29, "G₀W₀'s_level_above_its_valence_band_eV": 1.18, "as_percent_of_its_gap": 34, "steps": [{"from_charge": 4, "to_charge": 3, "G₀W₀'s_level_with_the_atoms_held_eV": 2.04, "r²SCAN+rVV10's_relaxation_energy_eV": 0.81, "change_in_a_larger_supercell_eV": -0.02}, {"from_charge": 2, "to_charge": 3, "G₀W₀'s_level_with_the_atoms_held_eV": 0.6, "r²SCAN+rVV10's_relaxation_energy_eV": 0.72, "change_in_a_larger_supercell_eV": -0.15}, {"from_charge": 2, "to_charge": 1, "G₀W₀'s_level_with_the_atoms_held_eV": 2.63, "r²SCAN+rVV10's_relaxation_energy_eV": 1.47, "change_in_a_larger_supercell_eV": -0.01}]}, "(+1/0)": {"r²SCAN+rVV10's_level_as_percent_of_HSE06's_gap": 45, "G₀W₀'s_level_above_its_valence_band_eV": 1.62, "as_percent_of_its_gap": 46, "steps": [{"from_charge": 0, "to_charge": 1, "G₀W₀'s_level_with_the_atoms_held_eV": 1.12, "r²SCAN+rVV10's_relaxation_energy_eV": 0.42, "change_in_a_larger_supercell_eV": 0.08}]}, "(0/−1)": {"r²SCAN+rVV10's_level_as_percent_of_HSE06's_gap": 69, "G₀W₀'s_level_above_its_valence_band_eV": 2.43, "as_percent_of_its_gap": 69, "steps": [{"from_charge": 0, "to_charge": -1, "G₀W₀'s_level_with_the_atoms_held_eV": 3.19, "r²SCAN+rVV10's_relaxation_energy_eV": 0.66, "change_in_a_larger_supercell_eV": -0.1}]}}}}, "HSE06": {"method": {"name": "HSE06 supercell at one k-point, with the atoms relaxed from where r²SCAN+rVV10 left them after a search in PBEsol, and from the structures that were supplied afterwards, and corrected for its size, with r²SCAN+rVV10's changes of energy in a larger supercell of 96 atoms", "program": "Our DFT code, after the semilocal runs in VASP 6.6.1, with our own scripts for the search, the relaxations and the size correction", "known_error": "As it's run here, against 18 measured levels of s and p elements on a site (13 in Si or Ge), this method was 0.08 eV off on average, or 9% of the gap (36% at worst), and mostly too high, where guessing mid-gap is 32% off. That passed our mark. The tests of the method as it's run here weren't blind: the calculation, and our rules for which values count, were refined after results on those cases had been seen, though nothing was fitted to them."}, "values": {"host_band_gap_eV": 2.94, "stable_charges": [4, 2, 1, 0, -1], "further_charges_may_be_stable": true, "transition_levels": [{"charges": "+4/+2", "above_valence_band_eV": 0.97, "below_conduction_band_eV": 1.97}, {"charges": "+2/+1", "above_valence_band_eV": 1.0, "below_conduction_band_eV": 1.95}, {"charges": "+1/0", "above_valence_band_eV": 1.32, "below_conduction_band_eV": 1.62}, {"charges": "0/-1", "above_valence_band_eV": 2.14, "below_conduction_band_eV": 0.8}]}}, "DD-RSH-CAM": {"method": {"name": "DD-RSH-CAM supercell at one k-point, with the atoms relaxed from where r²SCAN+rVV10 left them after a search in PBEsol, and from the structures that were supplied afterwards, and corrected for its size, with r²SCAN+rVV10's changes of energy in a larger supercell of 96 atoms", "program": "Our DFT code, after the semilocal runs in VASP 6.6.1, with our own scripts for the search, the relaxations and the size correction", "known_error": "As it's run here, against 16 measured levels of s and p elements on a site (13 in Si or Ge), this method was 0.10 eV off on average, or 10% of the gap (42% at worst), and mostly too high, where guessing mid-gap is 31% off. That passed our mark. It gave no value for 2 more. The tests of the method as it's run here weren't blind: the calculation, and our rules for which values count, were refined after results on those cases had been seen, though nothing was fitted to them."}, "values": {"host_band_gap_eV": 3.75, "stable_charges": [4, 2, 1, 0, -1], "further_charges_may_be_stable": true, "transition_levels": [{"charges": "+4/+2", "above_valence_band_eV": 1.43, "below_conduction_band_eV": 2.32}, {"charges": "+2/+1", "above_valence_band_eV": 1.43, "below_conduction_band_eV": 2.32}, {"charges": "+1/0", "above_valence_band_eV": 1.78, "below_conduction_band_eV": 1.97}, {"charges": "0/-1", "above_valence_band_eV": 2.57, "below_conduction_band_eV": 1.18}]}}}, "formation_energy_from_the_elements_in_mid_gap": {"about": "The guest comes from its element at 0 K, and any atom that it replaces returns to its own, so no compound limits their chemical potentials. The Fermi level is in the middle of HSE06's gap, and each method has its own lowest charge there. The elements have r²SCAN's structures and magnetic orders in each method, but for weak moments and moves worth under 0.05 eV, and any change that r²SCAN found in a larger supercell is added in each. Unless it's noted otherwise, the r²SCAN and rev-vdW-DF2 values are VASP's, shifted by our DFT code's difference from it on single points in r²SCAN. The HSE06 value comes from the same code and supercells as its levels, with no dispersion forces. The rev-vdW-DF2 value comes from single points in VASP on r²SCAN's structures and spins, at each charge within 0.5 eV of the lowest in r²SCAN. HSE06's and rev-vdW-DF2's formation energies haven't been checked against measurements.", "r²SCAN+rVV10": {"program": "VASP, shifted towards our DFT code", "charge": 0, "energy_eV": 4.55}, "HSE06": {"program": "our DFT code", "charge": 0, "energy_eV": 4.66, "by_charge_with_fermi_level_at_valence_band_top_eV": {"+4": 0.4, "+2": 2.34, "+1": 3.34, "0": 4.66, "−1": 6.81}}, "rev-vdW-DF2": {"program": "VASP, shifted towards our DFT code", "charge": 0, "energy_eV": 4.07}, "agreement": {"on_the_sign": "they agree", "spread_eV": 0.59, "spread_as_percent_of_the_mean_size": 13}}, "explaining_quantities": {"about": "These are for the first supercell, and the charges that came out stable, except those whose energy is only an estimate. Each functional relaxes from the last one's structure, and stops once it's predicted to gain under 8 meV more (16 in r²SCAN, after its first step), so distances may be a few hundredths of an Å off its own minimum, or still the last one's. One k-point can split bonds that should be equal, by as much as 6% for a soft centre in a narrow gap, and so a splitting of that size doesn't show a real distortion. A guest's move off its site may be false too. Orbitals are Kohn–Sham ones at the supercell's one k-point, which misses the band edges, and count from that functional's own valence-band top with no correction for the cell's charge, so they aren't transition levels. The nearest atoms needn't all be bonded.", "host_band_edges_on_r²SCAN+rVV10's_structure_with_the_mean_potentials_aligned": {"r²SCAN+rVV10": {"valence_band_top_eV": 0.0, "conduction_band_bottom_eV": 2.42}, "HSE06": {"valence_band_top_eV": -0.35, "conduction_band_bottom_eV": 2.6}}, "host_static_permittivity_in_r²SCAN_principal_values": [7.8, 8.1, 8.1], "r²SCAN+rVV10": {"moments_and_shares": "within VASP's atomic spheres", "nearest_atoms_of_the_replaced_atom_Å": {"Zn": [2.46, 2.47], "Mg": [2.55, 2.55]}, "by_charge": {"+4": {"nearest_atoms_Å": {"Se": [2.76, 2.77, 2.77], "Mg": [3.2]}, "guest_off_its_site_Å": 1.8, "largest_move_of_a_host_atom_Å": 2.46, "the_cell's_moment_μB": 0, "highest_filled_orbital": {"eV": -0.24, "percent_on_the_guest": 0}, "lowest_empty_orbital": {"eV": 2.49, "percent_on_the_guest": 44}}, "+1": {"nearest_atoms_Å": {"Zn": [2.57, 2.67], "Mg": [2.91, 3.21], "Se": [3.17]}, "guest_off_its_site_Å": 0.54, "largest_move_of_a_host_atom_Å": 0.55, "the_cell's_moment_μB": 1, "moment_on_the_guest_μB": 0.27, "highest_filled_orbital": {"eV": 0.69, "percent_on_the_guest": 40}, "lowest_empty_orbital": {"eV": 1.41, "percent_on_the_guest": 46}}, "0": {"is_settled": false, "no_atom_moved_in_this_functional": true, "nearest_atoms_Å": {"Zn": [2.54, 2.54], "Mg": [2.86, 2.89]}, "guest_off_its_site_Å": 0.32, "largest_move_of_a_host_atom_Å": 0.54, "the_cell's_moment_μB": 0, "highest_filled_orbital": {"eV": 0.91, "percent_on_the_guest": 39}, "lowest_empty_orbital": {"eV": 2.05, "percent_on_the_guest": 57}}, "-1": {"no_atom_moved_in_this_functional": true, "nearest_atoms_Å": {"Zn": [2.51, 2.51], "Mg": [2.72, 2.73]}, "guest_off_its_site_Å": 0.11, "largest_move_of_a_host_atom_Å": 0.25, "the_cell's_moment_μB": 1, "moment_on_the_guest_μB": 0.32, "highest_filled_orbital": {"eV": 1.42, "percent_on_the_guest": 54}, "lowest_empty_orbital": {"eV": 2.61, "percent_on_the_guest": 56}}}}, "HSE06": {"moments_and_shares": "Hirshfeld's and Voronoi's, in our DFT code", "nearest_atoms_of_the_replaced_atom_Å": {"Zn": [2.47, 2.47], "Mg": [2.54, 2.54]}, "by_charge": {"+4": {"nearest_atoms_Å": {"Se": [2.73, 2.74, 2.75], "Mg": [3.18]}, "guest_off_its_site_Å": 1.83, "largest_move_of_a_host_atom_Å": 2.46, "the_cell's_moment_μB": 0, "highest_filled_orbital": {"eV": -0.26, "percent_on_the_guest": 0}, "lowest_empty_orbital": {"eV": 3.12, "percent_on_the_guest": 33}}, "+2": {"nearest_atoms_Å": {"Zn": [2.64], "Se": [2.77, 2.97], "Mg": [2.98]}, "guest_off_its_site_Å": 1.28, "largest_move_of_a_host_atom_Å": 1.92, "the_cell's_moment_μB": 0, "highest_filled_orbital": {"eV": 1.36, "percent_on_the_guest": 37}, "lowest_empty_orbital": {"eV": 2.97, "percent_on_the_guest": 41}}, "+1": {"nearest_atoms_Å": {"Zn": [2.58, 2.71], "Mg": [2.94], "Se": [3.13]}, "guest_off_its_site_Å": 0.58, "largest_move_of_a_host_atom_Å": 0.57, "the_cell's_moment_μB": 1, "moment_on_the_guest_μB": 0.46, "highest_filled_orbital": {"eV": 0.87, "percent_on_the_guest": 35}, "lowest_empty_orbital": {"eV": 2.02, "percent_on_the_guest": 38}}, "0": {"nearest_atoms_Å": {"Zn": [2.55, 2.56], "Mg": [2.85, 2.91]}, "guest_off_its_site_Å": 0.33, "largest_move_of_a_host_atom_Å": 0.53, "the_cell's_moment_μB": 0, "highest_filled_orbital": {"eV": 1.03, "percent_on_the_guest": 34}, "lowest_empty_orbital": {"eV": 2.64, "percent_on_the_guest": 45}}, "-1": {"no_atom_moved_in_this_functional": true, "nearest_atoms_Å": {"Zn": [2.51, 2.51], "Mg": [2.71, 2.72]}, "guest_off_its_site_Å": 0.11, "largest_move_of_a_host_atom_Å": 0.25, "the_cell's_moment_μB": 1, "moment_on_the_guest_μB": 0.54, "highest_filled_orbital": {"eV": 1.59, "percent_on_the_guest": 43}, "lowest_empty_orbital": {"eV": 3.13, "percent_on_the_guest": 41}}}}, "DD-RSH-CAM": {"moments_and_shares": "Hirshfeld's and Voronoi's, in our DFT code", "nearest_atoms_of_the_replaced_atom_Å": {"Zn": [2.48, 2.48], "Mg": [2.54, 2.54]}, "by_charge": {"+4": {"nearest_atoms_Å": {"Se": [2.72, 2.72, 2.72], "Mg": [3.15]}, "guest_off_its_site_Å": 1.84, "largest_move_of_a_host_atom_Å": 2.45, "the_cell's_moment_μB": 0, "highest_filled_orbital": {"eV": -0.27, "percent_on_the_guest": 0}, "lowest_empty_orbital": {"eV": 3.83, "percent_on_the_guest": 34}}, "+2": {"nearest_atoms_Å": {"Zn": [2.68], "Se": [2.75, 2.97], "Mg": [2.98]}, "guest_off_its_site_Å": 1.28, "largest_move_of_a_host_atom_Å": 1.92, "the_cell's_moment_μB": 0, "highest_filled_orbital": {"eV": 1.57, "percent_on_the_guest": 38}, "lowest_empty_orbital": {"eV": 3.67, "percent_on_the_guest": 41}}, "+1": {"nearest_atoms_Å": {"Zn": [2.62, 2.75], "Mg": [2.94, 3.26], "Se": [3.11]}, "guest_off_its_site_Å": 0.6, "largest_move_of_a_host_atom_Å": 0.58, "the_cell's_moment_μB": 1, "moment_on_the_guest_μB": 0.48, "highest_filled_orbital": {"eV": 1.08, "percent_on_the_guest": 38}, "lowest_empty_orbital": {"eV": 2.76, "percent_on_the_guest": 39}}, "0": {"nearest_atoms_Å": {"Zn": [2.58, 2.59], "Mg": [2.86, 2.91]}, "guest_off_its_site_Å": 0.35, "largest_move_of_a_host_atom_Å": 0.53, "the_cell's_moment_μB": 0, "highest_filled_orbital": {"eV": 1.25, "percent_on_the_guest": 36}, "lowest_empty_orbital": {"eV": 3.34, "percent_on_the_guest": 45}}, "-1": {"nearest_atoms_Å": {"Zn": [2.54, 2.54], "Mg": [2.72, 2.73]}, "guest_off_its_site_Å": 0.12, "largest_move_of_a_host_atom_Å": 0.25, "the_cell's_moment_μB": 1, "moment_on_the_guest_μB": 0.55, "highest_filled_orbital": {"eV": 1.74, "percent_on_the_guest": 44}, "lowest_empty_orbital": {"eV": 3.84, "percent_on_the_guest": 41}}}}}, "structure": {"host": {"relaxed_in": "r²SCAN+rVV10", "relaxed_by": "our DFT code", "cell": {"a": 4.081, "c": 5.816}, "sites": [["Mg", "1a", 0, 0, 0], ["Zn", "1c", 0.5, 0.5, 0.5], ["Se", "2g", 0, 0.5, 0.2628]], "starting_structure": "an ordered model of a disordered alloy, made by putting other elements into a structure from the Materials Project or the Crystallography Open Database and relaxing it with the learned potential PET-OMat"}, "defect_in_r²SCAN+rVV10": {"supercell_vectors_Å": [[-4.081, -8.161, -5.816], [4.081, -8.161, 5.816], [-8.161, 4.081, 5.816]], "the_16_nearest_atoms_from_the_guest_by_charge_Å": {"+4": [["Se", 0.0, 2.56, 1.03], ["Se", -1.94, 0.74, -1.84], ["Se", 1.96, 0.68, -1.85], ["Mg", 0.05, 2.64, -1.82], ["Mg", -0.03, -3.66, -0.71], ["Zn", -2.52, -1.39, 2.82], ["Zn", -1.98, -1.35, -3.27], ["Zn", 2.59, -1.4, 2.89], ["Zn", 2.03, -1.41, -3.31], ["Mg", -4.1, 0.72, -0.34], ["Zn", 2.09, 2.67, 2.46], ["Mg", 4.12, 0.69, -0.37], ["Zn", -2.1, 2.7, 2.51], ["Se", -2.0, 0.67, 3.89], ["Se", 2.03, 0.67, 3.89], ["Se", 2.12, -3.42, -1.91]], "+1": [["Zn", 2.2, -0.32, 1.3], ["Zn", -2.41, -0.38, 1.08], ["Mg", -0.13, 1.63, -2.4], ["Se", -0.03, 3.15, -0.28], ["Mg", -0.13, -2.42, -2.1], ["Se", -2.14, 1.62, 2.51], ["Se", 2.14, 1.73, 2.68], ["Se", -2.06, -2.42, 2.4], ["Se", 2.1, -2.48, 2.53], ["Se", 4.11, -0.39, -0.24], ["Zn", 2.05, 3.57, 1.11], ["Se", -0.03, -4.25, -0.34], ["Zn", -2.14, 3.59, 1.06], ["Mg", -0.03, 1.64, 4.0], ["Se", -4.31, -0.43, -0.37], ["Se", 2.1, 1.6, -3.46]], "0, not settled": [["Zn", -2.23, -0.08, 1.2], ["Zn", 2.2, -0.05, 1.28], ["Mg", -0.05, 1.68, -2.31], ["Mg", -0.1, -1.88, -2.19], ["Se", -0.04, 3.47, -0.34], ["Se", -0.03, -3.78, -0.33], ["Se", -2.18, 1.97, 2.61], ["Se", 2.11, 2.01, 2.64], ["Se", -2.12, -2.16, 2.56], ["Se", 2.13, -2.16, 2.6], ["Se", 4.16, -0.06, -0.19], ["Se", -4.19, -0.14, -0.3], ["Mg", -0.04, 1.96, 4.0], ["Zn", 2.01, 3.84, 1.04], ["Se", 2.15, 1.92, -3.46], ["Mg", -0.01, -2.13, 3.97]], "-1": [["Zn", -2.12, 0.02, 1.34], ["Zn", 2.1, 0.03, 1.36], ["Mg", -0.06, -1.99, -1.85], ["Mg", -0.02, 1.98, -1.87], ["Se", -0.04, 3.94, -0.15], ["Se", 0.0, -3.95, -0.13], ["Se", -2.11, -2.08, 2.74], ["Se", 2.12, -2.06, 2.76], ["Se", 2.09, 2.1, 2.76], ["Se", -2.16, 2.09, 2.75], ["Se", 4.17, 0.04, -0.01], ["Se", -4.17, -0.03, -0.09], ["Se", 2.06, -2.07, -3.22], ["Se", 2.11, 2.05, -3.25], ["Se", -2.12, 2.07, -3.27], ["Se", -2.16, -2.08, -3.25]]}}}, "notes": {"on all the methods": ["Charges from +4 to −2 were calculated, in a supercell of 48 atoms whose images lie 10.8 Å apart. There, at one mean-value k-point, away from Γ, VASP relaxed 116 defect structures with PBEsol, and then, with r²SCAN+rVV10, the best at each charge that the defect held. A relaxation stops, often at its first step in the second functional, once it is predicted to gain under 4 meV more in the first or 8 meV in the second (16 after its first step), and that gain is counted. One that runs out of steps may have up to 50 meV left. The size correction (after Kumagai and Oba) uses a static permittivity of 7.8 to 8.1 by axis. Of the structures in PBEsol, 60 began from random distortions, at charges of +4, +3, +2, +1, 0, −1 and −2, and three of these came to no usable end. Where PBEsol left other forms near the best there, the lowest few were relaxed in r²SCAN+rVV10 too. Last, 17 in PBEsol began from the best structure of a nearby charge. That stage found no clearly lower state that is counted. Since the first supercell's size can decide between close structures, six more of them, at charges of +4, +2, +1 and 0, were relaxed in r²SCAN+rVV10 in a larger one too. No clearly lower state came of that. After all that, one more structure was supplied, since earlier runs suggested a lower state or a further stable charge. At +4 there was one that this study's own search had found and set aside, since atoms that it pushes outwards end in the far half of the first supercell. That one was relaxed in r²SCAN+rVV10 in the first supercell and, if it was sound there, in the larger one, which decides. That lowered r²SCAN+rVV10's own state by 0.50 eV at +4. A form that had been set aside was also relaxed in PBEsol at any nearby charges that the defect held, and was supplied there only if it then seemed likely to win. At +4 one Mg that has left its site ends 4.9 Å from the defect's centre in the first supercell. Such a form may be two defects that would part further in a crystal, and the size correction takes its charge as one point, so its energy is less sure than usual.", "No charge more positive than +4 was calculated, though it may reach one, so a level may be missing, and the formation energy too high.", "Only the nearest neighbours are listed, so longer bonds may be left out.", "Every value leaves out spin–orbit coupling, which in r²SCAN+rVV10 narrows the host's gap by 0.12 eV (5%).", "The host was relaxed with its symmetry kept. On a coarser k-mesh that both codes took, VASP's gap with the supercell's PAW files differs from our DFT code's in HSE06 by −0.015 eV (−0.5%), and in DD-RSH-CAM by −0.023 eV (−0.6%).", "DD-RSH-CAM's share of exact exchange comes from the electronic permittivity in r²SCAN, and wasn't made self-consistent. Fitted to the screening in the random-phase approximation on r²SCAN's bands, its inverse range is 1.19 Å⁻¹.", "The search can still miss a lower structure. In 91 settled defects of a random sample, twelve further random starting structures at each charge that they held lowered the least energy at some Fermi level by over 0.1 eV in 11, in r²SCAN's first supercell. The median of those falls was 0.4 eV (17% of the gap), and the largest 1.9 eV. Counting unstable charges too, 27 of 424 states fell by over 0.1 eV. This record's values include no such further random structures.", "To scale any error here, 0.1 eV is 3.4% of this crystal's gap in HSE06. The tests and other runs of ours that the methods' notes cite mostly used earlier builds of the programs."], "on r²SCAN+rVV10": ["Aligned by the mean electrostatic potential, HSE06's valence-band top lies 0.35 eV below r²SCAN+rVV10's, and its conduction-band bottom 0.18 eV above r²SCAN+rVV10's, whose gap is 2.42 eV with the supercell's settings. Unless it is said below, a deep level stays put while those edges move, so its depth changes by that edge's shift.", "With r²SCAN+rVV10, VASP also relaxed the states that are stable or nearly so in a larger supercell, of 96 atoms whose images lie 14.2 Å apart, and corrected them likewise. That changed their energies by +0.26 eV at +4, +0.24 eV at +3, +0.08 eV at +2, +0.08 eV at +1, +0.16 eV at 0 and +0.06 eV at −1. The results include those changes, while the structures and the relaxation that follows a capture are the first cell's. Any other charge takes the change of the nearest one that was repeated. Counting from the valence-band top, the first cell alone gave (+4/+3) at 0.90 eV; (+3/+1) at 0.92 eV; (+1/0) at 1.24 eV; (0/−1) at 2.12 eV. A still larger cell might move the formation energy by up to as much again, either way.", "The level (+4/+1) takes more than one electron at once, but there the charge +3 lies 0.03 eV higher and +2 lies 0.07 eV higher, so near that a negative U isn't shown.", "At a charge of −1, with one unpaired electron and 62% of the atoms' spin on one Sn, it has 2 Zn at 2.51 Å and 2 Mg at 2.72 Å, where Se had 2 Zn at 2.46 Å and 2 Mg at 2.55 Å. At a charge of 0, it has 2 Zn at 2.54 Å and 2 Mg at 2.86 to 2.89 Å, where Se had 2 Zn at 2.46 Å and 2 Mg at 2.55 Å, and lies 0.3 Å off the site. At a charge of +1, with one unpaired electron and 51% of the atoms' spin on one Sn, it has 2 Zn at 2.57 to 2.67 Å and 2 Mg at 2.91 to 3.21 Å, where Se had 2 Zn at 2.46 Å and 2 Mg at 2.55 Å, and lies 0.5 Å off the site. At a charge of +4, it has 3 Se at 2.77 Å and 1 Mg at 3.20 Å, where Se had 2 Zn at 2.46 Å and 2 Mg at 2.55 Å (of which 1 Mg is now 3.73 Å away and 2 Zn are now 4.03 to 4.13 Å away), and lies 1.8 Å off the site, and one Mg atom has moved 2.5 Å away from the defect's site.", "At a charge of +2 it or the atoms near it can rearrange, but the best such structure that was found misses being stable by 0.07 eV where it comes nearest: it has 1 Zn at 2.61 Å, 2 Se at 2.84 to 2.99 Å and 1 Mg at 2.96 Å, where Se had 2 Zn at 2.46 Å and 2 Mg at 2.55 Å (of which 1 Mg is now 3.48 Å away and 1 Zn is now 4.18 Å away), and lies 1.2 Å off the site, and one Mg atom has moved 1.9 Å away from the defect's site.", "These energies put the crystal 29 meV per atom above its competing phases of other formulas, which is within the functional's error, so it is taken as level with them, which narrows the chemical potentials' range or fixes them.", "The atoms then move, by 5.7 amu^½ Å in mass-weighted distance, and give 0.52 eV to phonons, so the emission peaks at 1.10 eV. Of that relaxation, 0.12 eV is the correction for the cell's size, mostly for the ions' polarisation beyond it. The motion and its forces are only those within the cell. By the forces that set off that motion, the phonons' mean energy is 22 meV, and so the Huang–Rhys factor is 24. That makes the band 0.25 eV wide at half its height in the cold, and 0.40 eV at 300 K. The two states' parabolas cross 0.57 eV up, which is the classical barrier to capture without light. Any error in HSE06's gap passes into these energies. Stiff modes rule the phonons' mean energy, so the Huang–Rhys factor is a lower bound. In our tests of an earlier version of this method in GaN, emission peaks were 0.15 to 0.9 eV too low, or 4 to 26% of its gap.", "The spin isn't settled, since in the first supercell, with two unpaired electrons the charge of 0 lies only about 0.04 eV higher than with none.", "With the Fermi level less than 0.25 eV above the valence-band top its energy is below zero, so it would form until it had pushed the Fermi level back.", "The size correction reaches 3.2 eV in the first supercell, so the energy at a charge of +4 and +3 is less sure. HSE06 often makes so wide a gap too narrow, by a few tenths of an eV or, in the widest, by over 2 eV, so levels may lie further from one edge or both than is given, and one just inside the true gap may be missed. The edges' error also passes into the formation energies of charged states, and of those with a shallow or localised carrier.", "The chemical potentials rest on energies at 0 K in r²SCAN+rVV10, by our DFT code, of the elements, the host and any competing phases, each relaxed within its symmetry and searched for lower magnetic states in small cells. Those phases were picked from lists of known and predicted crystals by earlier calculations and learned potentials' estimates, so one may have been missed. Unmeasured cells that seem to be only the host with a little of the guest weren't counted."], "on HSE06": ["Our DFT code then relaxed the perfect cell and ten of the defect's structures in HSE06, on the same lattice but without dispersion forces. The perfect cell's atoms moved by up to 0.01 Å, which gained 0.00 eV, and the defect's structures were given the same moves beforehand. The valence-band top and the gap of 2.94 eV are HSE06's by our DFT code for the crystal's own cell, whose atoms were relaxed likewise, but on a k-mesh and with its symmetry kept. That hardly changed the gap.", "At each structure's end our DFT code searched for a lower electronic state, with the net spin free. The atoms were held in that search, so it can miss a state that is lower only once they have moved. For the states that count it found none more than 0.03 eV lower.", "Last, this hybrid relaxed the defect straight from each supplied structure. At +4 that gave the state that counts, whose gain on relaxing is from there.", "With r²SCAN+rVV10, VASP also relaxed the states that are stable or nearly so in a larger supercell, of 96 atoms whose images lie 14.2 Å apart, and corrected them likewise. That changed their energies by +0.26 eV at +4, +0.24 eV at +3, +0.08 eV at +2, +0.08 eV at +1, +0.16 eV at 0 and +0.06 eV at −1. HSE06 wasn't run in that cell, and its energies at those charges are given the same changes. Any other charge takes the change of the nearest one that was repeated.", "Counting from the valence-band top, the study from r²SCAN+rVV10's energies, in the same gap, has (+4/+1) at 0.86 eV; (+1/0) at 1.32 eV; (0/−1) at 2.03 eV.", "At a charge of −1, with one unpaired electron and 53% of the atoms' spin on one Sn, it has 2 Zn at 2.51 Å and 2 Mg at 2.72 Å, where Se had 2 Zn at 2.47 Å and 2 Mg at 2.55 Å. At a charge of 0, it has 2 Zn at 2.55 Å and 2 Mg at 2.85 to 2.91 Å, where Se had 2 Zn at 2.47 Å and 2 Mg at 2.55 Å, and lies 0.3 Å off the site. At a charge of +1, with one unpaired electron and 46% of the atoms' spin on one Sn, it has 2 Zn at 2.58 to 2.71 Å, 2 Mg at 2.94 to 3.25 Å and 1 Se at 3.13 Å, where Se had 2 Zn at 2.47 Å and 2 Mg at 2.55 Å, and lies 0.6 Å off the site. At a charge of +2, it has 1 Zn at 2.64 Å, 2 Se at 2.77 to 2.97 Å and 1 Mg at 2.98 Å, where Se had 2 Zn at 2.47 Å and 2 Mg at 2.55 Å (of which 1 Mg is now 3.43 Å away and 1 Zn is now 4.24 Å away), and lies 1.3 Å off the site, and one Mg atom has moved 1.9 Å away from the defect's site. At a charge of +4, it has 3 Se at 2.74 Å and 1 Mg at 3.18 Å, where Se had 2 Zn at 2.47 Å and 2 Mg at 2.55 Å (of which 1 Mg is now 3.76 Å away and 2 Zn are now 4.05 to 4.16 Å away), and lies 1.8 Å off the site, and one Mg atom has moved 2.5 Å away from the defect's site.", "The defect's own relaxation in HSE06 gained 0.01 eV at +4, 0.02 eV at +3, 0.01 eV at +2, 0.01 eV at +1, 0.00 eV at 0, 0.00 eV at −1 and 0.01 eV at −2.", "Of that relaxation, 0.12 eV is the correction for the cell's size, mostly for the ions' polarisation beyond it. The motion and its forces are only those within the cell. By the forces that set off that motion, the phonons' mean energy is 22 meV, and so the Huang–Rhys factor is 28. That makes the band 0.27 eV wide at half its height in the cold, and 0.43 eV at 300 K. The two states' parabolas cross 0.42 eV up, which is the classical barrier to capture without light. Any error in HSE06's gap passes into these energies. Stiff modes rule the phonons' mean energy, so the Huang–Rhys factor is a lower bound. This hybrid's light, as it's calculated here, wasn't checked against measurement.", "HSE06 often makes so wide a gap too narrow, by a few tenths of an eV or, in the widest, by over 2 eV, so levels may lie further from one edge or both than is given, and one just inside the true gap may be missed."], "on DD-RSH-CAM": ["Our DFT code then relaxed the perfect cell and ten of the defect's structures in DD-RSH-CAM, on the same lattice but without dispersion forces. The perfect cell's atoms moved by up to 0.02 Å, which gained 0.04 eV, and the defect's structures were given the same moves beforehand. The valence-band top and the gap of 3.75 eV are DD-RSH-CAM's by our DFT code for the crystal's own cell, whose atoms were relaxed likewise, but on a k-mesh and with its symmetry kept. That widened the gap by 0.01 eV. DD-RSH-CAM's share of exact exchange falls from 100% at short range to 19% at long range, which is the inverse of the crystal's electronic permittivity, and is half way between at 0.4 Å.", "At each structure's end our DFT code searched for a lower electronic state, with the net spin free. The atoms were held in that search, so it can miss a state that is lower only once they have moved. For the states that count it found none more than 0.03 eV lower.", "Last, this hybrid relaxed the defect straight from each supplied structure. At +4 that gave the state that counts, whose gain on relaxing is from there.", "With r²SCAN+rVV10, VASP also relaxed the states that are stable or nearly so in a larger supercell, of 96 atoms whose images lie 14.2 Å apart, and corrected them likewise. That changed their energies by +0.26 eV at +4, +0.24 eV at +3, +0.08 eV at +2, +0.08 eV at +1, +0.16 eV at 0 and +0.06 eV at −1. DD-RSH-CAM wasn't run in that cell, and its energies at those charges are given the same changes. Any other charge takes the change of the nearest one that was repeated.", "As the Fermi level rises through the gap, the defect's charge goes from +4 to +2, then +1, then 0, then −1. (+4/+2) lies 1.43 eV above the valence-band top and 2.32 eV below the conduction-band bottom.", "Counting from the valence-band top, the study from r²SCAN+rVV10's energies, in HSE06's gap of 2.9 eV, has (+4/+1) at 0.86 eV; (+1/0) at 1.32 eV; (0/−1) at 2.03 eV.", "At a charge of −1, with one unpaired electron and 54% of the atoms' spin on one Sn, it has 2 Zn at 2.54 Å and 2 Mg at 2.73 Å, where Se had 2 Zn at 2.47 Å and 2 Mg at 2.54 Å. At a charge of 0, it has 2 Zn at 2.59 Å and 2 Mg at 2.86 to 2.91 Å, where Se had 2 Zn at 2.47 Å and 2 Mg at 2.54 Å, and lies 0.3 Å off the site. At a charge of +1, with one unpaired electron and 48% of the atoms' spin on one Sn, it has 2 Zn at 2.62 to 2.75 Å, 2 Mg at 2.94 to 3.26 Å and 1 Se at 3.11 Å, where Se had 2 Zn at 2.47 Å and 2 Mg at 2.54 Å, and lies 0.6 Å off the site. At a charge of +2, it has 1 Zn at 2.68 Å, 2 Se at 2.75 to 2.97 Å and 2 Mg at 2.98 to 3.41 Å, where Se had 2 Zn at 2.47 Å and 2 Mg at 2.54 Å (of which 1 Zn is now 4.24 Å away), and lies 1.3 Å off the site, and one Mg atom has moved 1.9 Å away from the defect's site. At a charge of +4, it has 3 Se at 2.72 Å and 1 Mg at 3.15 Å, where Se had 2 Zn at 2.47 Å and 2 Mg at 2.54 Å (of which 1 Mg is now 3.77 Å away and 2 Zn are now 4.06 to 4.16 Å away), and lies 1.8 Å off the site, and one Mg atom has moved 2.5 Å away from the defect's site.", "The defect's own relaxation in DD-RSH-CAM gained 0.03 eV at +4, 0.03 eV at +3, 0.03 eV at +2, 0.03 eV at +1, 0.01 eV at 0, 0.00 eV at −1 and 0.01 eV at −2.", "Of that relaxation, 0.12 eV is the correction for the cell's size, mostly for the ions' polarisation beyond it. The motion and its forces are only those within the cell. By the forces that set off that motion, the phonons' mean energy is 22 meV, and so the Huang–Rhys factor is 30. That makes the band 0.28 eV wide at half its height in the cold, and 0.45 eV at 300 K. The two states' parabolas cross 0.66 eV up, which is the classical barrier to capture without light. Any error in DD-RSH-CAM's gap passes into these energies. Stiff modes rule the phonons' mean energy, so the Huang–Rhys factor is a lower bound. This hybrid's light, as it's calculated here, wasn't checked against measurement."]}, "run_times": ["HSE06 single point, with a search for lower states, in our DFT code, 2 runs (48 atoms): 64 to 129 s each on 8 vCPUs (AMD EPYC).", "HSE06 relaxation, with a search for lower states, in our DFT code, 11 runs (48 atoms): 86 to 1,034 s each on 8 vCPUs (AMD EPYC, Intel Xeon).", "HSE06 band edges of the host in our DFT code (4 atoms): 5 s on 16 vCPUs (AMD EPYC).", "HSE06 relaxation of the host's own cell in our DFT code (4 atoms): 27 s on 8 vCPUs (Intel Xeon).", "HSE06 band edges of the host in our DFT code (4 atoms): 19 s on 8 vCPUs (Intel Xeon).", "DD-RSH-CAM single point, with a search for lower states, in our DFT code, 2 runs (48 atoms): 77 to 221 s each on 8 vCPUs (AMD EPYC).", "DD-RSH-CAM relaxation, with a search for lower states, in our DFT code, 11 runs (48 atoms): 173 to 2,211 s each on 8 vCPUs (AMD EPYC, Intel Xeon).", "DD-RSH-CAM band edges of the host in our DFT code (4 atoms): 6 s on 16 vCPUs (AMD EPYC).", "DD-RSH-CAM relaxation of the host's own cell in our DFT code (4 atoms): 16 s on 8 vCPUs (Intel Xeon).", "DD-RSH-CAM band edges of the host in our DFT code (4 atoms): 14 s on 8 vCPUs (Intel Xeon).", "HSE06 single point of a reference in our DFT code, 2 runs (2 to 3 atoms): 12 to 17 s each on 8 vCPUs (AMD EPYC).", "r²SCAN+rVV10 single point, with a search for lower states, in our DFT code, 5 runs (48 atoms): 41 to 153 s each on 8 vCPUs (AMD EPYC, Intel Xeon).", "r²SCAN+rVV10 single point of a reference in our DFT code, 2 runs (2 to 3 atoms): 3 to 5 s each on 8 vCPUs (AMD EPYC, Intel Xeon).", "G₀W₀ of the host in our DFT code (4 atoms): 22 s on 16 vCPUs (Intel Xeon).", "G₀W₀ of a doped supercell in our DFT code, 3 runs (48 atoms): 47 to 87 s each on 16 vCPUs (AMD EPYC)."]}